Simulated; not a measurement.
{"formula": "Zr6Zn5Sn", "space_group": "Immm", "property": "optical response and colour of a metal", "method": {"name": "r²SCAN", "program": "dft", "known_error": "In our tests on 21 metals, its reflectance near 633 nm missed the measured one by 4 percentage points in the median, but by 19 to 28 in copper, TiN and AuAl₂, and in an earlier test by 38 in VN."}, "notes": ["The spectrum is that of independent particles, without local fields or spin–orbit coupling. The free electrons' damping isn't calculated, but taken as 0.1 eV. The transitions between bands are smeared by 0.1 eV, and their lifetimes, which would smooth peaks and dips, are left out.", "A reflectance is a flat surface's at normal incidence, and the colour is that of its mirror reflection in daylight. They and ε are means over polarisations. The film is free-standing and has that mean ε, and the sunlight is AM1.5G. The sphere is far smaller than the wavelength, and a value for a range is a mean over photon energy.", "The lowest plasmon is taken as the first energy at which ε₁ rises through zero with an ε₂ under 2, or under 5 if that zero is sharp. The strongest peak of energy loss can lie far higher. Over 8 eV ε₁ often grazes zero, so the plasmon can be many eV wide, and another zero could have counted. Its energy hasn't been tested against measurement."], "values": {"unscreened_plasma_energy_of_free_electrons_eV": 3.18, "least_unscreened_plasma_energy_over_polarisations_eV": 2.85, "polarisation_of_plasmon_and_onset": "along a", "lowest_plasmon_eV": 15.31, "interband_onset_eV": null, "reflectance_percent": {"450 nm": 49, "550 nm": 48, "633 nm": 51, "650 nm": 52}, "permittivity_at_633_nm": {"ε1": 0.29, "ε2": 18}, "interband_ε2": {"0.5 eV": 64, "0.75 eV": 47, "1 eV": 35, "1.25 eV": 24, "1.5 eV": 20, "2 eV": 17, "3 eV": 15, "5 eV": 8.7}, "colour_CIELAB": {"L*": 75, "a*": 2, "b*": 0, "C*": 2}, "sunlight_absorbed_by_an_opaque_piece_percent": 44, "daylight_through_a_10_nm_film_percent": 28, "width_of_hyperbolic_range_eV": 0.0, "absorption_of_a_small_sphere_in_water_um2_per_um3": {"400 to 700 nm": 15, "700 to 1350 nm": 6.0}, "mean_interband_ε2_from_800_to_2500_nm": 36}, "structure": {"cell": {"a": 4.389, "b": 7.86, "c": 13.193}, "sites": [["Zr", "4g", 0, 0.236, 0], ["Zr", "8l", 0, 0.2562, 0.3317], ["Zn", "2b", 0, 0.5, 0.5], ["Zn", "4i", 0, 0, 0.1714], ["Zn", "4j", 0.5, 0, 0.3308], ["Sn", "2c", 0.5, 0.5, 0]], "relaxed_in": "r²SCAN", "starting_structure": "a calculated one from the Alexandria database"}, "ground_state": {"method": "r²SCAN", "program": "dft", "energy_above_hull_meV_per_atom": 76, "magnetic_order": "none"}, "notes_on_the_results": {"notes": ["The free electrons' plasma energy is 3.18 eV (3.5 along a, 2.8 along b and 3.2 along c). The plasmon is given for light polarised along a, where the crystal conducts best. That polarisation's ε₁ first rises through zero at 1.67 eV, but with an ε₂ of 18 that is too damped to count as a plasmon. The lowest zero that is sharp, or has little loss, is the plasmon at 15.31 eV.", "For light polarised along a, the ε₂ of the transitions between bands is already over 1 at 0.3 eV, the lowest energy that is looked at, so no onset is given. A clear window, in which it stays under 1 just above the plasmon, is looked for only where the plasmon lies under 5 eV.", "At 633 nm, by axis, ε is 1.2 + 17i along a, −0.80 + 21i along b and 0.48 + 15i along c. Depending on the polarisation, it reflects 50% along a, 55% along b and 49% along c, a contrast of 6 points.", "The absorption of a small sphere of it in water has no strong, clear peak between 0.5 and 5 eV, but rises to 56 μm² per μm³ by 5 eV. The sphere's plasmon needs ε₁ near −3.5 and a small ε₂.", "From 0.75 eV to 3.24 eV, ε₁ is negative for one polarisation and positive for another, and that is the widest of several such stretches. But to count as hyperbolic it has to be larger in size than ε₂ in both, and no such range is 0.05 eV wide. Within that stretch it comes nearest at 1.52 eV, where ε is −2.9 + 19i along a, 5.4 + 23i along b and −4.6 + 19i along c."]}, "run_times": {"this_property": ["r²SCAN single point with independent-particle optics (12 atoms, 300 k-points, 150-point k-mesh for the optics, 172 bands, k·p interpolation between the k-points): 2.5 min on 4 vCPUs (AMD EPYC)."]}}